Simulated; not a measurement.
{"formula": "HoAu2In", "space_group": "Fm-3m", "property": "Mössbauer parameters", "of": {"nucleus": "197Au"}, "method": {"name": "r²SCAN", "program": "our DFT code", "known_error": "In our tests on ten salts, and no alloy, its splittings missed the measured ones by 0.4 mm/s on average, and by as much where they were small."}, "notes": ["The parameters are for atoms at rest. They are calculated with harder PAW data than usual. Velocities are for the γ ray of 77.3 keV.", "The line was fitted to shifts from −1.47 to +2.45 mm/s, so one outside that range may be further off.", "The values leave out spin–orbit coupling.", "The remaining notes are on the crystal's structure and ground state.", "Ho is calculated as trivalent, with its 4f electrons held in the core, so their moment and levels are left out. Its PAW file is pslibrary's, regenerated with an added f projector that was set by agreement with VASP.", "The ground state's values with spin–orbit coupling are our DFT code's without it, plus the changes that VASP finds in r²SCAN, since our DFT code can't add it with our PAW files that hold 4f electrons in the core."], "structure": {"cell": {"a": 6.913}, "sites": [["Ho", "4a", 0, 0, 0], ["Au", "8c", 0.25, 0.25, 0.25], ["In", "4b", 0.5, 0.5, 0.5]], "relaxed_in": "r²SCAN", "starting_structure": "a measured one from the Crystallography Open Database"}, "values": {"sites": {"Au": {"isomer_shift_mm_per_s": null, "quadrupole_splitting_mm_per_s": 0}}}, "ground_state": {"method": "r²SCAN", "program": "our DFT code", "energy_above_hull_meV_per_atom": 0, "magnetic_order_without_4f_moments": "none"}, "notes_on_the_results": {"notes": ["At Au the isomer shift comes out as +4.79 mm/s.", "By Löwdin's projections, Au's d orbitals hold 9.63 electrons. These counts move charge from anions to cations, so they compare only between sites with like neighbours, and to about 0.03 electron.", "The isomer shift is against a source in Pt, from the density at the nucleus by a straight line that is fitted to the measured shifts of 12 sites. It misses those by nearly a fifth of their range, so the shift isn't given as a value. Any hyperfine field from the 4f moments of Ho is left out."]}, "run_times": {"this_property": ["Our DFT code, r²SCAN single point with electric field gradients, 2 runs (4 atoms, 800 eV cutoff): 21 s (17×17×17 k-mesh) and 31 s (23×23×23 k-mesh) on 4 vCPUs (AMD EPYC).", "Our DFT code, r²SCAN single point (4 atoms, 14×14×14 k-mesh): 13 s on 4 vCPUs (AMD EPYC).", "Together these used 4.3 vCPU-minutes."]}}